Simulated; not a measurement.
{"formula": "CsInSe2", "space_group": "C2/c", "property": "band gap", "method": {"name": "HSE06, without phonons or spin–orbit coupling, but for the values that name the coupling", "program": "dft", "known_error": "In our tests on 150 semiconductors to which it gave 1 to 4 eV, HSE06 missed the measured gap by 0.3 eV on average, and was up to about 1 eV too narrow in ionic ones."}, "notes": ["The change that spin–orbit coupling makes to the gap is from HSE06 made self-consistent with it.", "In our tests on 16 gaps under 4 eV, HSE06 with the coupling was 0.2 eV narrower than measured on average, and it can be 1 eV narrower in an ionic crystal.", "Coordinates of k are in the reciprocal axes of the conventional cell."], "values": {"band_gap_eV": 2.71, "gap_type": "direct", "valence_top_at": "Γ", "conduction_bottom_at": "Γ", "least_direct_gap_eV": 2.71, "band_gap_with_spin_orbit_eV": 2.57, "least_direct_gap_with_spin_orbit_eV": 2.57}, "measured": ["Measured on CsInSe2 (phase not stated): band gap 2.81 eV."], "structure": {"cell": {"a": 11.581, "b": 11.581, "c": 17.05, "beta": 99.72}, "sites": [["Cs", "8f", 0.036, 0.1869, 0.3949], ["Cs", "8f", 0.215, 0.4372, 0.1091], ["In", "8f", 0.1033, 0.1885, 0.6653], ["In", "8f", 0.1454, 0.4373, 0.8344], ["Se", "4e", 0, 0.424, 0.25], ["Se", "4e", 0, 0.95, 0.25], ["Se", "8f", 0.0448, 0.3132, 0.9301], ["Se", "8f", 0.2056, 0.0627, 0.5707], ["Se", "8f", 0.237, 0.1872, 0.2501]], "relaxed_in": "r²SCAN+rVV10", "starting_structure": "a calculated one from the Materials Project"}, "ground_state": {"method": "r²SCAN+rVV10", "program": "dft", "energy_above_hull_meV_per_atom": 0, "band_gap_eV": 2.21, "magnetic_order": "none"}, "notes_on_the_results": {"notes": ["The valence bands are as high at the zone-boundary point k = (0.5, 0.5, 0), to within 0.01 eV."]}, "run_times": {"this_property": ["HSE06 single point with band energies (32 atoms, 4 k-points, bands at 3 k-points): 37 s on 32 vCPUs (Intel Xeon).", "r²SCAN+SOC single point with band energies (32 atoms, 9 k-points, with a search for the band edges over many further k-points): 59 s on 16 vCPUs (Intel Xeon).", "HSE06+SOC single point (32 atoms, 4 k-points): 2.4 min on 32 vCPUs (Intel Xeon).", "r²SCAN single point (32 atoms, 9 k-points): 33 s on 4 vCPUs (Intel Xeon).", "r²SCAN single point (32 atoms, 48 k-points): 50 s on 16 vCPUs (Intel Xeon).", "r²SCAN single point with band energies, 2 runs (32 atoms, 9 k-points): 42 s (bands at 32 k-points) and 63 s (bands at 17 k-points) on 16 vCPUs (Intel Xeon).", "Together these used 2.6 vCPU-hours."]}}